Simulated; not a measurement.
{"formula": "LiBaPt2Sn2", "space_group": "P-3m1", "property": "plasma frequency and Fermi velocity", "method": {"name": "r²SCAN", "program": "The DFT code and BoltzTraP2 26.3.1", "known_error": "In our tests on 28 metals, its plasma frequencies missed the measured ones by 13% in the median and were mostly too high, most of all in the magnets Fe and FeSn, at 1.7 and 2.6 times the measured."}, "notes": ["BoltzTraP2 interpolated the bands from 184 irreducible k-points. The sums over the Fermi surface are at 300 K, without spin–orbit coupling. The plasma frequency is Drude's, unscreened. All electrons are taken to have one mean free path λ, which isn't calculated. Correlations that make electrons heavier are left out."], "values": {"plasma_frequency_eV": 4.77, "rms_fermi_velocity_1e5_m_per_s": 6.27, "resistivity_times_mean_free_path_1e-16_ohm_m2": 16.2, "lowest_plasma_frequency_eV": 1.33, "highest_plasma_frequency_eV": 5.76, "resistivity_times_mean_free_path_along_best_axis_1e-16_ohm_m2": 11.4, "resistivity_times_mean_free_path_along_worst_axis_1e-16_ohm_m2": 108}, "structure": {"cell": {"a": 4.607, "c": 7.773}, "sites": [["Li", "1a", 0, 0, 0], ["Ba", "1b", 0, 0, 0.5], ["Pt", "2d", "1/3", "2/3", 0.1801], ["Sn", "2d", "1/3", "2/3", 0.8281]], "relaxed_in": "r²SCAN", "starting_structure": "a calculated one from the Alexandria database"}, "ground_state": {"method": "r²SCAN", "program": "dft", "energy_above_hull_meV_per_atom": 7, "magnetic_order": "none"}, "notes_on_the_results": {"notes": ["The plasma frequency is 5.76 eV in the ab plane and 1.33 along c, with a root mean square of 4.77. On their own k-mesh, these sums have 0.53 states per eV and atom at the Fermi level.", "The resistivity times λ is 11.4 × 10⁻¹⁶ Ω m² in the ab plane and 108 along c, with a harmonic mean of 16.2."]}, "run_times": {"this_property": ["r²SCAN single point with band energies, 2 runs (6 atoms, 375 k-points): 16 s (bands at 72 k-points) and 36 s (bands at 184 k-points) on 4 vCPUs (Intel Xeon).", "r²SCAN single point with band energies (6 atoms, 375 k-points, bands at 320 k-points): 6 s on 16 vCPUs (AMD EPYC).", "BoltzTraP2, band interpolation and Boltzmann transport, 2 runs (6 atoms, 5 bands): 8 s (184 irreducible k-points) and 9 s (72 irreducible k-points) on 4 vCPUs (Intel Xeon).", "Together these used 6.2 vCPU-minutes."]}}